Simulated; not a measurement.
{"formula": "CsMnBi", "space_group": "P4/nmm", "property": "band gap", "method": {"name": "HSE06, without phonons or spin–orbit coupling", "program": "dft", "known_error": "In our tests on 44 magnetic insulators of 3d metals, HSE06 missed the measured gap, mostly an edge of absorption, by 0.7 eV on average, and was usually too wide."}, "notes": ["Whether the gap is direct is judged in the zone of the magnetic cell, which is twice as large as the crystal's primitive cell and folds its bands.", "Spin–orbit coupling, which is left out, may narrow or close this gap.", "In our tests on 266 insulators with bismuth, it took 0.45 eV off the gap in the median, and up to 1.7.", "HSE06 with spin–orbit coupling isn't set up here for magnets.", "The remaining notes are on the crystal's structure and ground state.", "The ground state's two gaps alone don't show whether spin–orbit coupling has inverted the bands.", "r²SCAN+rVV10 can choose the wrong magnetic order, or give one to a crystal that really has none."], "values": {"band_gap_eV": 1.27, "gap_type": "direct", "least_direct_gap_eV": 1.27, "band_gap_with_spin_orbit_eV": null}, "structure": {"origin_choice": 2, "cell": {"a": 4.841, "c": 9}, "sites": [["Cs", "2c", 0.25, 0.25, 0.3549], ["Mn", "2a", 0.75, 0.25, 0], ["Bi", "2c", 0.25, 0.25, 0.825]], "relaxed_in": "r²SCAN+rVV10", "starting_structure": "a calculated one from the Materials Project"}, "ground_state": {"method": "r²SCAN+rVV10", "program": "dft", "energy_above_hull_meV_per_atom": 0, "band_gap_eV": 0.97, "band_gap_with_spin_orbit_eV": 0.66, "magnetic_order": "antiferromagnetic"}, "run_times": {"this_property": ["HSE06 single point with band energies (12 atoms, 18 k-points, bands at 5 k-points, spin-polarised): 33 s on 16 vCPUs (AMD EPYC).", "HSE06 single point (12 atoms, 18 k-points, spin-polarised): 22 s on 16 vCPUs (AMD EPYC).", "Together these used 15 vCPU-minutes."]}}